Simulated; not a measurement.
{"step": "CH3C(C)NCCHN* → CH3C(C)NC* + HCN*", "face": "CoAl(110)", "about": "Part of a network of reactions for the thermal atomic layer deposition of CoAl on itself. The slab was cut from the crystal at rev-vdW-DF2's lattice (a = 2.839 Å), and is 6.2 Å thick, with its lowest 50% of atoms held and Al and Co outermost. It's the face that NiAl and RhAl have lowest in rev-vdW-DF2, and its surface energy is 5% above that of CoAl's own lowest, (210), at the middle of the film's range of chemical potentials. In rev-vdW-DF2's tests of this slab with Cl, CO and an adatom, a finer k-mesh than the energies' moved an energy of adsorption by up to 0.02 eV (0.8%), a wider cell (where the site was the same) by 0.006 eV (0.3%), and more held layers by 0.04 eV (1.9%), where the percentages are of those energies' mean size. The clean slab has no moment in rev-vdW-DF2, but r²SCAN+rVV10 has a magnetic state that is 41 meV an atom lower, which isn't used.", "method": "Plane-wave PAW DFT in our DFT code. rev-vdW-DF2 made the structures and vibrations, from starts that learned potentials proposed, and r²SCAN+rVV10, optB88-vdW and RPBE are single points on those structures. optB88-vdW is close kin to rev-vdW-DF2, so their agreement shows little, and RPBE has no dispersion, so it binds large fragments too weakly. A star marks what is adsorbed. Each fragment is alone in its cell on a clean face, where a film that grows is crowded and rough. Energies are electronic, with no zero-point energy unless they say so. The slab is Al32Co32, with its lowest 32 atoms held, in a cell of 0.91 nm² by 25 Å, with a dipole correction. Its k-mesh is 2×2 shifted for structures and 3×3 shifted for energies, which are extrapolated from a Gaussian smearing of 0.2 eV. Each energy had a search for lower electronic states. rev-vdW-DF2's also tested for a magnet, and the other methods have spin only where it found one. Wavenumbers are with the slab held still, so by the reduced mass the stretch of a bond to one of its atoms is too low, by up to about half where that atom is much the lighter. Reactants and products are each at their lowest found, and apart, from runs that aren't among those timed here. Atoms count as bonded within 1.22 times the sum of their covalent radii plus 0.1 Å, and hollows of different stacking aren't told apart.", "search": "The learned potential PET-MAD began 18 scans and 40 guesses with the bonds half made, and refined the lowest, which it also tried at 24 other places. Another learned potential climbed from 32 copies of the lowest tops. DFT tried 2 of the lowest paths, and a lower one may exist. Moves between sites and conformers are taken to be faster than the step. One calculator jumped between all these structures, which is the likely cause of any warning on its trajectory's energy.", "known_errors": ["Against 15 barriers of small molecules on Ru, Rh, Ir and NiAl, derived from measurements (three are those of functionals that match molecular beams, one of them RPBE), the mean absolute error was 0.41 eV (46% of the mean size) in rev-vdW-DF2, 0.50 (55%) in r²SCAN+rVV10, 0.35 (39%) in optB88-vdW and 0.16 (18%) in RPBE. On average rev-vdW-DF2 put the 7 from the gas 0.56 eV (77%) too low, the 5 splittings on the surface 0.29 eV (31%) too low and the 3 recombinations 0.28 eV (22%) too high. In rev-vdW-DF2, 29 differences between them of over 0.2 eV (0.87 on average) were 58% off, and 86% had the right sign. So rev-vdW-DF2 missed our pass mark (0.2 eV and 25%, with differences under 50% off and 85% right in sign). RPBE met it. Trends between faces are barely tested. No measured case had a halogen, a precursor or a large ligand, or was on Mo or a silicide.", "A random 162 steps were searched again on PET-MAD alone, about three times as hard and from another seed. In rev-vdW-DF2 its top was over 0.1 eV lower (about 14% of a typical barrier) in 24, and that much higher in 11. Only 10 of the lower ones were converged saddles that lead to the products, and those were at most 0.5 eV lower.", "As a test of the program alone, VASP made r²SCAN+rVV10 single points on the same structures for 1099 steps of smaller fragments without spin. Its barriers differed from our DFT code's by a mean 0.004 eV (0.6% of their mean size), and by at most 0.03."], "outcome": "The top is a saddle that was converged on DFT's forces, with a negative curvature along its mode. DFT relaxations from its two sides gave the structures before and after it. Those could stop at 0.05 eV/Å, so either may be a shelf and no true minimum.", "top_above_the_reactants_eV": {"rev-vdW-DF2": 1.28, "r²SCAN+rVV10": 1.28, "optB88-vdW": 1.38, "RPBE": 1.17, "range": "0.21 eV, 16% of their mean size (0.10 eV without RPBE)"}, "reaction_energy_eV": {"rev-vdW-DF2": -0.44, "r²SCAN+rVV10": -0.6, "optB88-vdW": -0.35, "RPBE": -0.53, "range": "0.25 eV, 52% of their mean size (0.25 eV without RPBE)", "signs": "agree"}, "rates": {"about": "By transition-state theory, at kT/h over the highest in free energy of the top and the two sides, with no tunnelling, diffusion or count of equivalent paths. Where two fragments meet, a constant is per site, and is to be multiplied by both coverages. The adsorbate's atoms vibrate harmonically on a rigid slab, with imaginary modes and those under 50 cm⁻¹ raised to that, which understates the entropy of what is loosely bound.", "°C": [200, 300, 400], "forward": {"rev-vdW-DF2_zero_point_change_to_the_top_eV": -0.11, "rev-vdW-DF2_prefactor_over_the_top_at_300_°C_per_s": "2.2e+13", "log10_rate_constant_per_s": {"rev-vdW-DF2": [0.8, 3.0, 4.6], "r²SCAN+rVV10": [0.8, 3.1, 4.7], "optB88-vdW": [-0.2, 2.2, 3.9], "RPBE": [2.0, 4.1, 5.5], "range": [2.2, 1.9, 1.6], "range_without_RPBE": [1.0, 0.9, 0.8]}}, "backward": {"rev-vdW-DF2_zero_point_change_to_the_top_eV": -0.01, "rev-vdW-DF2_prefactor_over_the_top_at_300_°C_per_s": "4.2e+12", "log10_rate_constant_per_s": {"rev-vdW-DF2": [-5.6, -2.4, -0.2], "r²SCAN+rVV10": [-7.3, -3.8, -1.3], "optB88-vdW": [-5.6, -2.4, -0.2], "RPBE": [-5.3, -2.1, 0.1], "range": [2.0, 1.7, 1.4], "range_without_RPBE": [1.7, 1.4, 1.1]}}}, "in_rev-vdW-DF2": {"apart": {"CH3C(C)NCCHN*": "C to 1 Al and 2 Co; C to 1 Co (×2); N to 2 Al and 1 Co", "HCN*": "C to 1 Al and 2 Co; N to 1 Al and 2 Co", "CH3C(C)NC*": "C to 2 Al and 2 Co (×2)"}, "along_the_path": {"before": {"eV_against_the_top_on_the_structures_mesh": -1.33, "parting_C8–C9_Å": 1.47, "bonded": "C to 1 Al and 2 Co; C to 1 Co (×2); N to 2 Al and 1 Co"}, "top": {"eV_against_the_top_on_the_structures_mesh": 0.0, "parting_C8–C9_Å": 1.81, "bonded": "C to 2 Al and 2 Co; C to 1 Al and 2 Co; C to 2 Al and 1 Co; N to 2 Al and 1 Co"}, "after": {"eV_against_the_top_on_the_structures_mesh": -0.58, "parting_C8–C9_Å": 2.58, "bonded": "C to 1 Al and 2 Co (×2); C to 2 Al and 1 Co; N to 2 Al and 1 Co"}}, "at_the_top": {"bonds_to_the_slab_Å": {"C1–Co(s)": [1.87, 1.93], "C1–Al(s)": [2.2, 2.51], "C8–Co(s)": [1.93, 1.95], "C8–Al(s)": [2.41], "C9–Co(s)": [2.0], "C9–Al(s)": [2.38, 2.4], "N11–Co(s)": [1.89], "N11–Al(s)": [2.0, 2.1]}, "own_bonds_Å": {"C1–C2": 1.42, "C2–C3": 1.5, "C2–N7": 1.36, "N7–C8": 1.33, "C8–C9": 1.81, "C9–N11": 1.35}, "bader_charge_e": -2.72, "bader_charges_e": {"C1": -0.92, "C2": 0.45, "C3": 0.04, "N7": -1.09, "C8": -0.05, "C9": 0.22, "N11": -1.53}, "work_function_eV": {"clean": 5.0, "with_it": 4.69}, "d_band_centre_of_the_bonded_atoms_when_clean_eV": -0.72, "moment_of_the_cell_μB": 0.62, "largest_move_of_a_slab_atom_Å": 0.26, "wavenumbers_cm-1": "385i 57 81 160 176 245 271 280 332 357 385 419 453 537 550 566 642 799 924 981 998 1122 1188 1234 1257 1329 1352 1420 1433 2936 2966 2996 3036", "structure_Å": "C1 0.00 0.00 1.15; C2 0.32 0.53 2.42; C3 -0.27 0.04 3.71; H4 0.47 -0.55 4.27; H5 -1.15 -0.59 3.51; H6 -0.56 0.89 4.35; N7 1.24 1.54 2.45; C8 1.75 1.87 1.27; C9 3.45 2.44 1.52; H10 3.44 2.88 2.53; N11 4.51 1.68 1.15; Al(s) -1.61 1.01 0.04; Al(s) 1.73 -1.43 0.04; Co(s) 0.95 0.94 -0.25; Co(s) -0.68 -1.24 -0.09; Al(s) 3.32 0.72 -0.15; Co(s) 2.39 3.15 -0.02; Al(s) 4.97 3.33 -0.07; Co(s) 5.75 0.96 -0.08"}}, "doubts": ["Some of these results are doubtful; see the notes after them."], "notes_on_the_results": {"doubts": ["CH3C(C)NC* has a moment, but r²SCAN+rVV10 would make the whole slab a magnet. So that method ran without spin, and its energy includes rev-vdW-DF2's change with spin, of -0.01 eV.", "CH3C(C)NC* had the program's warning on its electronic state: unconfirmed state.", "The top has a moment, but r²SCAN+rVV10 would make the whole slab a magnet. So that method ran without spin, and its energy includes rev-vdW-DF2's change with spin, of -0.00 eV."]}, "run_times": ["a search for a fragment's poses with the learned potential PET-MAD (75 atoms): 435 s on 16 vCPUs (AMD EPYC).", "a search for a step's saddles with the learned potential PET-MAD (75 atoms): 1,201 s on 16 vCPUs (Intel Xeon).", "rev-vdW-DF2 search for a saddle and its ends in our DFT code, with the learned potential PET-MAD choosing the steps (75 atoms): 339 s on 16 vCPUs (AMD EPYC).", "rev-vdW-DF2 relaxation of a slab in our DFT code (64 atoms): 17 s on 16 vCPUs (AMD EPYC).", "rev-vdW-DF2 single point on a slab in our DFT code, with a search for lower electronic states, 4 runs (64 to 75 atoms): 11 to 490 s each on 16 vCPUs (AMD EPYC).", "r²SCAN+rVV10 single point on a slab in our DFT code, with a search for lower electronic states, 2 runs (64 to 75 atoms): 66 to 74 s each on 16 vCPUs (AMD EPYC).", "optB88-vdW single point on a slab in our DFT code, with a search for lower electronic states, 2 runs (64 to 75 atoms): 23 to 1,779 s each on 16 vCPUs (AMD EPYC, Intel Xeon).", "RPBE single point on a slab in our DFT code, with a search for lower electronic states, 2 runs (64 to 75 atoms): 18 to 1,908 s each on 16 vCPUs (AMD EPYC, Intel Xeon).", "searches for saddles and their ends with a learned potential, and not DFT (75 atoms): 30 s on one shared H100.", "rev-vdW-DF2 force constants of an adsorbate by finite differences in our DFT code, 2 runs (75 atoms): 258 to 318 s each on 16 vCPUs (AMD EPYC)."]}